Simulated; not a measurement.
{"step": "Ir(C2H4)(Cp)* → Ir(Cp)* + C2H4*", "abbreviations": {"Cp": "cyclopentadienyl, C5H5"}, "face": "Ir(211)", "about": "Part of a network of reactions for the thermal atomic layer deposition of Ir on itself. The slab was cut from the crystal at rev-vdW-DF2's lattice (a = 3.859 Å), and is 8.5 Å thick, with its lowest 50% of atoms held. It has (111) terraces three atoms wide, between (100) steps. In rev-vdW-DF2's tests of this slab with Cl, CO and an adatom, a finer k-mesh than the energies' moved an energy of adsorption by up to 0.008 eV (0.4%), a wider cell (where the site was the same) by 0.009 eV (0.5%), and more held layers by 0.02 eV (1.2%), where the percentages are of those energies' mean size.", "method": "Plane-wave PAW DFT in our DFT code. rev-vdW-DF2 made the structures and vibrations, from starts that learned potentials proposed, and r²SCAN+rVV10, optB88-vdW and RPBE are single points on those structures. optB88-vdW is close kin to rev-vdW-DF2, so their agreement shows little, and RPBE has no dispersion, so it binds large fragments too weakly. A star marks what is adsorbed. Each fragment is alone in its cell on a clean face, where a film that grows is crowded and rough. Energies are electronic, with no zero-point energy unless they say so. The slab is Ir72, with its lowest 36 atoms held, in a cell of 1.09 nm² by 25 Å, with a dipole correction. Its k-mesh is 2×2 shifted for structures and 3×3 shifted for energies, which are extrapolated from a Gaussian smearing of 0.2 eV. Each energy had a search for lower electronic states. rev-vdW-DF2's also tested for a magnet, and the other methods have spin only where it found one. Wavenumbers are with the slab held still, so by the reduced mass the stretch of a bond to one of its atoms is too low, by up to about half where that atom is much the lighter. Reactants and products are each at their lowest found, and apart, from runs that aren't among those timed here. Atoms count as bonded within 1.22 times the sum of their covalent radii plus 0.1 Å, and hollows of different stacking aren't told apart.", "search": "The learned potential PET-MAD began 32 scans, and refined the lowest, which it also tried at 24 other places. Another learned potential climbed from 32 copies of the lowest tops. DFT tried 3 of the lowest paths, and a lower one may exist. Moves between sites and conformers are taken to be faster than the step. One calculator jumped between all these structures, which is the likely cause of any warning on its trajectory's energy.", "known_errors": ["Against 15 barriers of small molecules on Ru, Rh, Ir and NiAl, derived from measurements (three are those of functionals that match molecular beams, one of them RPBE), the mean absolute error was 0.41 eV (46% of the mean size) in rev-vdW-DF2, 0.50 (55%) in r²SCAN+rVV10, 0.35 (39%) in optB88-vdW and 0.16 (18%) in RPBE. On average rev-vdW-DF2 put the 7 from the gas 0.56 eV (77%) too low, the 5 splittings on the surface 0.29 eV (31%) too low and the 3 recombinations 0.28 eV (22%) too high. In rev-vdW-DF2, 29 differences between them of over 0.2 eV (0.87 on average) were 58% off, and 86% had the right sign. So rev-vdW-DF2 missed our pass mark (0.2 eV and 25%, with differences under 50% off and 85% right in sign). RPBE met it. Trends between faces are barely tested. No measured case had a halogen, a precursor or a large ligand, or was on Mo or a silicide.", "In all 26 whole reactions that were checked against tabulated enthalpies (of metal halides, carbonyls and RuO₄), all four methods put the way from the gaseous precursor to the film too far uphill, by a mean 1.6 to 1.9 eV a molecule (47% to 57% of the mean size). Their spread doesn't show this error, and how it's shared among the steps is unknown.", "A random 162 steps were searched again on PET-MAD alone, about three times as hard and from another seed. In rev-vdW-DF2 its top was over 0.1 eV lower (about 14% of a typical barrier) in 24, and that much higher in 11. Only 10 of the lower ones were converged saddles that lead to the products, and those were at most 0.5 eV lower.", "As a test of the program alone, VASP made r²SCAN+rVV10 single points on the same structures for 1099 steps of smaller fragments without spin. Its barriers differed from our DFT code's by a mean 0.004 eV (0.6% of their mean size), and by at most 0.03."], "outcome": "The top is a saddle that was converged on DFT's forces, with a negative curvature along its mode. DFT relaxations from its two sides gave the structures before and after it. Those could stop at 0.05 eV/Å, so either may be a shelf and no true minimum.", "top_above_the_reactants_eV": {"rev-vdW-DF2": 0.35, "r²SCAN+rVV10": 0.33, "optB88-vdW": 0.36, "RPBE": 0.35, "range": "0.03 eV, 9% of their mean size (0.03 eV without RPBE)"}, "reaction_energy_eV": {"rev-vdW-DF2": -0.91, "r²SCAN+rVV10": -0.94, "optB88-vdW": -0.91, "RPBE": -1.14, "range": "0.23 eV, 24% of their mean size (0.03 eV without RPBE)", "signs": "agree"}, "rates": {"about": "By transition-state theory, at kT/h over the highest in free energy of the top and the two sides, with no tunnelling, diffusion or count of equivalent paths. Where two fragments meet, a constant is per site, and is to be multiplied by both coverages. The adsorbate's atoms vibrate harmonically on a rigid slab, with imaginary modes and those under 50 cm⁻¹ raised to that, which understates the entropy of what is loosely bound.", "°C": [200, 300, 400], "forward": {"rev-vdW-DF2_zero_point_change_to_the_top_eV": -0.15, "rev-vdW-DF2_prefactor_over_the_top_at_300_°C_per_s": "1.9e+13", "log10_rate_constant_per_s": {"rev-vdW-DF2": [11.1, 11.5, 11.9], "r²SCAN+rVV10": [11.3, 11.7, 12.0], "optB88-vdW": [10.9, 11.4, 11.7], "RPBE": [11.0, 11.5, 11.8], "range": [0.4, 0.3, 0.3], "range_without_RPBE": [0.4, 0.3, 0.3]}}, "backward": {"rev-vdW-DF2_zero_point_change_to_the_top_eV": -0.08, "rev-vdW-DF2_prefactor_over_the_top_at_300_°C_per_s": "5.4e+12", "log10_rate_constant_per_s": {"rev-vdW-DF2": [0.2, 2.4, 4.0], "r²SCAN+rVV10": [0.0, 2.3, 3.9], "optB88-vdW": [0.1, 2.3, 3.9], "RPBE": [-2.3, 0.4, 2.2], "range": [2.5, 2.0, 1.8], "range_without_RPBE": [0.2, 0.1, 0.1]}}}, "in_rev-vdW-DF2": {"apart": {"Ir(C2H4)(Cp)*": "Ir to 5 Ir; C to 1 Ir (×4)", "Ir(Cp)*": "Ir to 5 Ir; C to 1 Ir (×3)", "C2H4*": "C to 1 Ir (×2)"}, "along_the_path": {"before": {"eV_against_the_top_on_the_structures_mesh": -0.24, "parting_Ir1–C2_Å": 2.15, "bonded": "Ir to 5 Ir; C to 2 Ir; H to 1 Ir; C to 1 Ir (×2)"}, "top": {"eV_against_the_top_on_the_structures_mesh": 0.0, "parting_Ir1–C2_Å": 2.38, "bonded": "Ir to 5 Ir; C to 1 Ir (×3); C to 2 Ir; H to 1 Ir"}, "after": {"eV_against_the_top_on_the_structures_mesh": -0.2, "parting_Ir1–C2_Å": 2.97, "bonded": "Ir to 5 Ir; C to 1 Ir (×3); C to 2 Ir; H to 1 Ir"}}, "at_the_top": {"bonds_to_the_slab_Å": {"Ir1–Ir(s)": [2.6, 2.68, 2.68, 2.71, 2.71], "C2–Ir(s)": [2.4], "C5–Ir(s)": [2.13, 2.28], "H6–Ir(s)": [1.85], "C8–Ir(s)": [2.17], "C10–Ir(s)": [2.17]}, "own_bonds_Å": {"Ir1–C2": 2.38, "C2–C5": 1.47, "C5–H6": 1.19, "C8–C10": 1.5, "C10–C12": 1.45, "Ir1–C14": 2.5, "C12–C14": 1.4, "Ir1–C16": 2.12, "C8–C16": 1.5, "C14–C16": 1.46}, "bader_charge_e": -0.2, "bader_charges_e": {"Ir1": 0.16, "C2": -0.14, "C5": -0.22, "C8": -0.1, "C10": -0.13, "C12": -0.02, "C14": -0.08, "C16": -0.1}, "work_function_eV": {"clean": 5.53, "with_it": 4.34}, "d_band_centre_of_the_bonded_atoms_when_clean_eV": -2.05, "largest_move_of_a_slab_atom_Å": 0.14, "wavenumbers_cm-1": "115i 74 85 101 106 134 158 185 194 209 306 327 398 438 536 606 626 678 726 748 760 786 861 866 881 893 902 930 961 1000 1005 1058 1061 1115 1170 1198 1225 1253 1348 1358 1375 1387 2035 2903 2980 3001 3021 3030 3083 3098 3114", "structure_Å": "Ir1 0.00 0.00 0.84; C2 1.06 -1.81 1.98; H3 2.04 -1.40 1.72; H4 0.65 -1.47 2.93; C5 0.93 -3.26 1.78; H6 2.00 -3.79 1.80; H7 0.30 -3.82 2.48; C8 -2.64 -0.27 2.14; H9 -3.13 -1.09 2.68; C10 -3.42 0.99 1.92; H11 -4.39 1.12 2.45; C12 -2.46 2.07 2.02; H13 -2.71 3.12 1.90; C14 -1.19 1.58 2.36; H15 -0.35 2.21 2.64; C16 -1.26 0.13 2.54; H17 -0.80 -0.35 3.41; Ir(s) -0.93 0.90 -1.41; Ir(s) 1.22 -0.86 -1.39; Ir(s) 1.52 1.70 -0.63; Ir(s) -0.22 -2.60 0.11; Ir(s) -2.40 -0.93 0.09; Ir(s) 1.90 -4.38 0.04; Ir(s) -4.47 0.81 0.04"}}, "doubts": ["Some of these results are doubtful; see the notes after them."], "notes_on_the_results": {"doubts": ["Ir(C2H4)(Cp)* has a ring that lies on the slab, and holds its Ir by only one carbon, so it's well on the way to splitting."]}, "run_times": ["a search for a fragment's poses with the learned potential PET-MAD (89 atoms): 1,087 s on 16 vCPUs (Intel Xeon).", "a search for a step's saddles with the learned potential PET-MAD (89 atoms): 1,784 s on 16 vCPUs (Intel Xeon).", "rev-vdW-DF2 search for a saddle and its ends in our DFT code, with the learned potential PET-MAD choosing the steps, 2 runs (89 atoms): 573 to 743 s each on 16 vCPUs (AMD EPYC).", "rev-vdW-DF2 relaxation of a slab in our DFT code (72 atoms): 37 s on 16 vCPUs (AMD EPYC).", "rev-vdW-DF2 single point on a slab in our DFT code, with a search for lower electronic states, 3 runs (72 to 89 atoms): 23 to 408 s each on 16 vCPUs (AMD EPYC).", "r²SCAN+rVV10 single point on a slab in our DFT code, with a search for lower electronic states, 2 runs (72 to 89 atoms): 120 to 723 s each on 16 vCPUs (AMD EPYC, Intel Xeon).", "optB88-vdW single point on a slab in our DFT code, with a search for lower electronic states, 2 runs (72 to 89 atoms): 48 to 74 s each on 16 vCPUs (AMD EPYC).", "RPBE single point on a slab in our DFT code, with a search for lower electronic states, 2 runs (72 to 89 atoms): 37 to 47 s each on 16 vCPUs (AMD EPYC).", "searches for saddles and their ends with a learned potential, and not DFT (89 atoms): 31 s on one shared H100.", "rev-vdW-DF2 force constants of an adsorbate by finite differences in our DFT code, 3 runs (89 atoms): 543 to 1,089 s each on 16 vCPUs (AMD EPYC, Intel Xeon)."]}